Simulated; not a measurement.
{"formula": "La6PtO12", "space_group": "R-3", "property": "magnetic ordering temperature, exchange couplings and magnons", "method": {"name": "r²SCAN fit to collinear orders' energies, with a classical Monte Carlo", "program": "The DFT code and UppASD 6.0.2", "known_error": "On insulators in our tests, it came within a quarter of the measured ordering temperature for 8 of 17, and was mostly too high."}, "notes": ["The couplings are from the energies of collinear orders, with the relaxed crystal held. 6 runs were made, in cells of up to 38 atoms. The k-meshes have 36 to 50 points. The order's distortion, which is averaged out of the structure, is left out of these runs too. It lowers the calculated order, so the model can understate that order's stability and its ordering temperature.", "The Curie–Weiss temperature is much rougher than an ordering temperature, and can have the wrong sign where couplings compete.", "With the same couplings, quantum spins S would have mean-field and Curie–Weiss temperatures (S + 1)/S times as large as these classical ones.", "The values leave out spin–orbit coupling.", "The remaining notes are on the crystal's structure and ground state.", "The ground state's two gaps alone don't show whether spin–orbit coupling has inverted the bands.", "The magnetic orders were compared without spin–orbit coupling, which is strong on Pt, and can change which is lowest.", "r²SCAN can choose the wrong magnetic order, or give one to a crystal that really has none."], "caution": "Some of these results are doubtful; see the notes after them.", "values": {"curie_temperature_K": null}, "structure": {"cell": {"a": 10.319, "c": 9.938}, "sites": [["La", "18f", 0.0478, 0.2557, 0.6488], ["Pt", "3a", 0, 0, 0], ["O", "18f", 0.0377, 0.2279, 0.405], ["O", "18f", 0.0432, 0.1802, 0.894]], "relaxed_in": "r²SCAN", "starting_structure": "a calculated one from the Alexandria database"}, "ground_state": {"method": "r²SCAN", "program": "dft", "energy_above_hull_meV_per_atom": 51, "magnetic_order": "ferromagnetic"}, "notes_on_the_results": {"notes": ["The fit is too poor for any of the figures below to be given as a value. Such a misfit comes from couplings of more than two spins, from orbitals that are filled differently in different orders, or from longer couplings than could be fitted.", "They are fitted to E = −Σ J e·e over pairs of unit vectors, so a positive J favours parallel spins. There are 2 couplings, out to 8.9 Å, which take in those of longer bonds. Of the couplings, 1 is too small to tell from none, and taken as none. The fit misses the energies by 0.25 meV per spin, where those energies span 1.8 meV per spin. The spins are Pt 2.0 μB, as their shares of the net moment when all are parallel.", "The chief couplings in meV, each with the first atom's number of such neighbours: Pt–Pt +0.28 (6 at 6.82 Å).", "All of one atom's couplings add up to: Pt +1.70 meV.", "In the model this order is stable against every small turn, so no spiral, canting or other order lies lower.", "In a classical Monte Carlo (UppASD) it orders at 4.7 K, against 6.6 K in mean field. The Curie–Weiss temperature is +6.6 K.", "Magnons, by UppASD's linear spin-wave theory without anisotropy: their band is 3.4 meV wide, and the stiffness D of ħω = Dq² is 13 meV Å², the geometric mean of three principal values that run from 9.3 to 15. That is an exchange stiffness A of 0.03 pJ/m.", "The remaining notes are on the crystal's structure and ground state.", "A distortion to a lower symmetry strains the crystal by up to 0.5% and shifts atoms by up to 0.06 Å, which is averaged out in the structure that is given.", "Without a U, the gap in r²SCAN of a compound with moments on an open d shell can be several times too narrow.", "By the formula's charges, its Pt has four 5d electrons, and in an octahedron spin–orbit coupling usually leaves such an ion with no moment (J = 0). So the real crystal may well have no moments on Pt, and no order of them. In our tests K₂OsBr₆ and Ba₂YIrO₆ kept their moments even with the coupling, though both are really non-magnetic (Warzanowski et al., doi:10.1103/PhysRevB.108.125120, 2023; and Hammerath et al., arXiv:1707.06027, 2017)."]}, "run_times": {"this_property": ["r²SCAN single point, 6 runs (38 atoms, spin-polarised): from 16 s (50 k-points) to 44 s (36 k-points) on 16 vCPUs (AMD EPYC), summing to 3.0 min.", "UppASD, classical Heisenberg Monte Carlo temperature scan with the model's ground state and spin waves (1 spin and 3 couplings per cell, supercells of some thousands of spins): 23 s on 16 vCPUs (AMD EPYC).", "Together these used 54 vCPU-minutes."]}}